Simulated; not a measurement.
{"material": "amorphous SiO₂/largely crystalline HfO₂ with an oxide layer of 75% Ag and 25% Sr", "family": "dipole layers between amorphous silica and largely crystalline hafnia", "design": {"dopant": "Ag", "codopant": "Sr", "share": 25}, "added_cations_1e14_per_cm2": {"Ag": 5.44, "Sr": 1.81}, "method": "Learned potentials made this structure. NEP89 quenched the two films, and PET-MAD relaxed them, and then, with every mass set to 25 u, melted the middle of the stack at 5000 K, held it at 3200 K for 4.5 ps, cooled it to 1400 K in 9 ps and then to 100 K, and relaxed it. r²SCAN at 500 eV (PAW, Γ point, dipole correction) then relaxed it for up to 12 steps, towards 0.12 eV/Å. Atoms tagged 0 stayed where the potentials put them, and those tagged 2 moved as one body. The undoped stacks' and crystalline oxides' values were calculated beforehand in the DFT code, with the same PAW files. A threshold shift is the vacuum step of a blank, which is the same stack with a layer of HfO₂, less this stack's.", "check_against_measurements": "This method missed its check: for six elements, differences between mean shifts were 0.32 V off, where 0.25 was allowed and predicting no change gives 0.44. That supports a large change's direction, and not its size. The other quantities are unchecked. No measured shift was compared for Ag. Measured with Sr alone, in other stacks: the most negative of five caps of unknown dose (Kirsch et al., Applied Physics Letters, 2008), whose shifts were 0.25 to 0.6 V in size (Sivasubramani et al., VLSI Symposium 2007).", "limits": "There is no silicon channel, gate metal or fixed charge, and the layer was put at the interface by hand. The potentials have no explicit long-range electrostatics. PET-MAD's energies favour large dipoles more than r²SCAN's do, so it probably exaggerates differences between layers. The slab's free faces can set its gap. The melt's height is fixed by an assumed volume for each oxide, which the added thickness mostly repeats.", "note": "This is one small glass. Its step scatters from glass to glass by 0.6 to 1.2 V, depending on the layer, so only the mean of many is a prediction. A state's shares are as the DFT code divides it among the atoms, and another division would give other shares.", "zero_of_the_shifts": "The blank only adds HfO₂ to HfO₂, which should shift nothing, yet its vacuum step lies 0.26 ± 0.05 V from that of the stack with no layer, for an unknown cause. So the zero of these shifts is unsure by about that much, and those from the blank were mostly more negative than the measured ones.", "threshold_shift_of_all_cells_V": {"mean": -1.051, "standard_error": 0.075, "cells": 123, "mean_from_the_stack_with_no_layer": -0.787}, "r2SCAN": {"vacuum_step_hafnia_less_silica_eV": 0.358, "slab_gap_eV": 1.814, "highest_filled_state_shares": {"O": 0.44, "Si": 0.01, "Hf": 0.02, "Ag": 0.53, "Sr": 0.01}, "lowest_empty_state_shares": {"O": 0.38, "Si": 0.04, "Hf": 0.03, "Ag": 0.55, "Sr": 0.01}, "threshold_shift_V": -1.648, "largest_force_left_eV_per_angstrom": 0.059, "dopants": {"Ag": {"effective_coordination_number": 2.34, "oxygen_bond_angstrom": 2.187, "share_of_its_oxygens_on_Si": 0.5, "share_of_its_oxygens_on_Hf": 0.5}, "Sr": {"effective_coordination_number": 5.06, "oxygen_bond_angstrom": 2.517, "share_of_its_oxygens_on_Si": 0.44, "share_of_its_oxygens_on_Hf": 0.67}}, "Si_O_Si_bridges": 45, "oxygens_on_one_Si": 6, "O_O_bonds": 0}, "structure_from_the_learned_potentials": {"cell_angstrom": [10.5, 10.5, 29.0], "elements": "O O O Si O Si Si Si Si O O O Si O O Si O O Si O Si O O Si O Si O Si O Si O O O O O Si O O Si O Si O O O O O O Si O O O O O O O Si O Si Si Si Si O Si O O O O O Si O O O O Hf O Hf Hf O O O O O O O O O Hf Hf O O O Hf O Hf O O O O Hf O Hf O O O Hf O Hf Hf O O O O Hf Hf Hf O Hf Hf O Hf O O O Hf Hf Hf O O O Hf O Hf O O O O O O O O Hf O O O O O Ag Ag Ag Ag Sr Sr O O O Ag Ag", "tags": "1010011110010111110000110000100011111101010100100001000111101011010101002212212212222111212111222221221121112122122111121111221212211121211112221111111111111", "positions_angstrom": [[3.132, 5.383, 10.016], [8.64, 5.703, 7.749], [2.196, 9.797, 9.354], [5.654, 4.928, 6.939], [6.681, 10.021, 9.048], [6.102, 1.048, 9.386], [1.08, 4.664, 13.028], [3.256, 6.318, 11.317], [1.737, 4.892, 9.385], [6.353, 4.644, 8.386], [8.553, 8.902, 7.631], [1.206, 3.018, 12.638], [1.719, 0.686, 8.73], [3.036, 1.366, 15.855], [8.183, 6.607, 11.684], [2.921, 0.41, 14.509], [7.134, 2.058, 10.195], [1.354, 0.406, 14.19], [2.967, 1.622, 6.161], [2.766, 3.223, 5.85], [8.082, 9.222, 9.128], [2.188, 3.916, 8.219], [7.063, 7.699, 9.473], [1.715, 2.701, 11.109], [8.873, 7.211, 5.602], [7.969, 4.474, 8.596], [9.904, 9.843, 5.59], [2.728, 4.519, 6.803], [10.189, 5.193, 12.33], [0.227, 0.651, 6.131], [0.451, 7.987, 6.971], [4.494, 1.259, 5.667], [7.816, 3.926, 12.268], [8.853, 9.136, 10.582], [8.649, 4.61, 10.039], [2.991, 8.43, 9.503], [1.316, 1.494, 10.101], [6.486, 8.624, 11.72], [8.563, 2.838, 6.208], [3.329, 2.748, 11.227], [8.208, 5.837, 6.178], [8.16, 1.316, 12.582], [2.876, 1.287, 7.755], [5.755, 2.454, 12.428], [8.455, 3.114, 7.822], [5.592, 3.574, 6.074], [2.404, 5.574, 12.509], [9.53, 8.482, 6.417], [0.432, 0.506, 7.746], [6.58, 5.996, 6.131], [1.726, 0.815, 5.469], [2.498, 7.709, 10.892], [4.114, 5.325, 7.065], [0.811, 6.047, 8.758], [7.326, 1.817, 5.792], [8.117, 8.234, 11.855], [4.896, 0.863, 10.498], [4.418, 1.709, 11.843], [5.754, 7.814, 10.438], [1.43, 6.865, 7.506], [7.31, 2.399, 11.822], [1.761, 5.754, 6.354], [8.749, 5.091, 11.584], [0.975, 3.978, 10.428], [8.563, 4.352, 5.522], [4.882, 6.668, 11.331], [5.712, 1.647, 7.906], [4.584, 8.618, 9.66], [5.797, 2.002, 6.335], [8.565, 8.508, 13.369], [2.737, 7.598, 8.136], [9.898, 2.016, 5.827], [8.257, 3.055, 21.718], [9.731, 10.054, 23.102], [3.762, 0.954, 13.11], [9.733, 3.054, 23.103], [1.894, 8.304, 21.999], [6.895, 8.347, 19.898], [0.527, 4.802, 23.47], [3.007, 6.554, 21.715], [8.172, 1.317, 15.96], [5.728, 6.556, 21.521], [8.586, 1.305, 23.531], [3.335, 4.804, 23.529], [8.255, 6.557, 21.719], [0.991, 4.612, 14.613], [5.528, 3.069, 19.348], [2.914, 8.304, 18.277], [0.526, 8.305, 23.473], [9.327, 9.993, 17.852], [5.727, 10.054, 21.522], [5.49, 10.077, 19.404], [4.099, 3.168, 17.809], [0.227, 6.56, 19.385], [0.48, 3.053, 21.515], [5.775, 1.304, 23.478], [3.009, 3.054, 21.714], [8.586, 8.306, 23.531], [4.481, 3.053, 23.105], [4.093, 9.984, 17.841], [7.144, 1.305, 22.006], [3.334, 1.305, 23.528], [6.894, 6.654, 17.939], [4.368, 8.302, 19.688], [7.146, 4.805, 22.005], [9.396, 3.035, 17.71], [5.511, 6.545, 19.396], [0.26, 10.091, 19.363], [0.478, 10.053, 21.516], [6.885, 4.79, 19.772], [0.478, 6.555, 21.516], [8.587, 4.807, 23.53], [8.174, 8.322, 18.312], [7.142, 8.306, 22.008], [1.896, 4.802, 21.999], [1.664, 1.332, 19.768], [2.944, 4.822, 18.296], [2.954, 1.3, 18.009], [9.623, 4.838, 19.465], [4.478, 10.054, 23.106], [1.658, 8.293, 19.858], [4.373, 1.324, 19.515], [1.641, 4.799, 19.854], [8.127, 4.852, 17.947], [1.895, 1.305, 21.999], [9.731, 6.555, 23.102], [9.624, 8.295, 19.723], [5.776, 4.804, 23.475], [1.63, 10.023, 17.881], [4.479, 6.553, 23.105], [5.73, 3.053, 21.521], [8.188, 1.297, 18.011], [9.63, 1.322, 19.548], [6.816, 9.951, 17.831], [3.333, 8.304, 23.527], [1.617, 6.56, 17.884], [0.526, 1.305, 23.47], [6.89, 1.292, 19.77], [7.97, 4.946, 15.911], [1.588, 3.096, 17.79], [0.228, 3.054, 19.334], [3.006, 10.054, 21.715], [8.255, 10.055, 21.718], [5.774, 8.304, 23.48], [6.835, 3.073, 17.771], [9.395, 6.709, 17.725], [8.248, 6.705, 14.714], [10.139, 0.65, 12.971], [8.166, 10.129, 14.729], [5.146, 9.02, 13.348], [0.495, 2.366, 15.619], [6.735, 3.042, 15.232], [3.721, 9.503, 14.803], [4.075, 6.542, 17.861], [4.357, 4.81, 19.721], [0.105, 5.918, 16.043], [5.595, 9.753, 15.999]]}, "structure_after_r2SCAN": {"cell_angstrom": [10.5, 10.5, 29.0], "elements": "O O O Si O Si Si Si Si O O O Si O O Si O O Si O Si O O Si O Si O Si O Si O O O O O Si O O Si O Si O O O O O O Si O O O O O O O Si O Si Si Si Si O Si O O O O O Si O O O O Hf O Hf Hf O O O O O O O O O Hf Hf O O O Hf O Hf O O O O Hf O Hf O O O Hf O Hf Hf O O O O Hf Hf Hf O Hf Hf O Hf O O O Hf Hf Hf O O O Hf O Hf O O O O O O O O Hf O O O O O Ag Ag Ag Ag Sr Sr O O O Ag Ag", "tags": "1010011110010111110000110000100011111101010100100001000111101011010101002212212212222111212111222221221121112122122111121111221212211121211112221111111111111", "positions_angstrom": [[3.188, 5.42, 9.937], [8.64, 5.703, 7.749], [2.204, 9.799, 9.344], [5.654, 4.928, 6.939], [6.681, 10.021, 9.048], [6.129, 1.058, 9.355], [1.134, 4.717, 12.932], [3.321, 6.333, 11.254], [1.769, 4.909, 9.378], [6.353, 4.644, 8.386], [8.553, 8.902, 7.631], [1.251, 3.046, 12.631], [1.719, 0.686, 8.73], [3.303, 1.654, 15.4], [8.224, 6.668, 11.687], [3.041, 0.406, 14.379], [7.123, 2.14, 10.092], [1.479, 0.364, 14.038], [2.967, 1.622, 6.161], [2.766, 3.223, 5.85], [8.082, 9.222, 9.128], [2.188, 3.916, 8.219], [7.095, 7.709, 9.458], [1.78, 2.694, 11.121], [8.873, 7.211, 5.602], [7.969, 4.474, 8.596], [9.904, 9.843, 5.59], [2.728, 4.519, 6.803], [10.232, 5.217, 12.236], [0.227, 0.651, 6.131], [0.451, 7.987, 6.971], [4.494, 1.259, 5.667], [7.811, 3.964, 12.237], [8.908, 9.155, 10.522], [8.651, 4.641, 10.03], [3.02, 8.445, 9.484], [1.345, 1.508, 10.096], [6.517, 8.648, 11.704], [8.563, 2.838, 6.208], [3.392, 2.716, 11.262], [8.208, 5.837, 6.178], [8.403, 1.347, 12.26], [2.876, 1.287, 7.755], [5.855, 2.356, 12.37], [8.455, 3.114, 7.822], [5.592, 3.574, 6.074], [2.479, 5.578, 12.417], [9.53, 8.482, 6.417], [0.432, 0.506, 7.746], [6.58, 5.996, 6.131], [1.726, 0.815, 5.469], [2.547, 7.722, 10.871], [4.114, 5.325, 7.065], [0.811, 6.047, 8.758], [7.326, 1.817, 5.792], [8.164, 8.306, 11.805], [4.916, 0.843, 10.413], [4.502, 1.636, 11.787], [5.794, 7.842, 10.427], [1.43, 6.865, 7.506], [7.394, 2.41, 11.72], [1.761, 5.754, 6.354], [8.76, 5.138, 11.574], [1.062, 3.986, 10.442], [8.563, 4.352, 5.522], [4.942, 6.674, 11.3], [5.712, 1.647, 7.906], [4.615, 8.612, 9.627], [5.797, 2.002, 6.335], [8.727, 8.774, 13.213], [2.737, 7.598, 8.136], [9.898, 2.016, 5.827], [8.784, 3.573, 21.18], [10.258, 10.572, 22.564], [3.882, 0.692, 12.916], [10.26, 3.572, 22.564], [2.421, 8.822, 21.461], [7.384, 8.863, 19.375], [1.054, 5.32, 22.932], [3.534, 7.072, 21.176], [8.597, 1.814, 15.519], [6.255, 7.074, 20.983], [9.113, 1.824, 22.993], [3.862, 5.322, 22.991], [8.782, 7.076, 21.18], [1.095, 4.754, 14.497], [5.986, 3.582, 18.852], [3.412, 8.829, 17.626], [1.053, 8.823, 22.935], [9.837, 10.516, 17.335], [6.254, 10.573, 20.983], [5.973, 10.592, 18.902], [4.615, 3.662, 17.202], [0.758, 7.077, 18.854], [1.007, 3.572, 20.976], [6.302, 1.822, 22.94], [3.536, 3.573, 21.176], [9.113, 8.825, 22.993], [5.008, 3.571, 22.566], [4.601, 10.559, 17.332], [7.671, 1.824, 21.468], [3.861, 1.823, 22.99], [7.372, 7.204, 17.412], [4.854, 8.812, 19.074], [7.673, 5.323, 21.466], [9.859, 3.534, 17.256], [5.989, 7.077, 18.844], [0.773, 10.585, 18.846], [1.005, 10.571, 20.977], [7.38, 5.32, 19.246], [1.005, 7.073, 20.978], [9.114, 5.325, 22.992], [8.678, 8.84, 17.816], [7.669, 8.824, 21.47], [2.423, 5.321, 21.461], [2.173, 1.826, 19.258], [3.435, 5.328, 17.714], [3.425, 1.826, 17.533], [10.149, 5.352, 18.979], [5.005, 10.572, 22.567], [2.183, 8.797, 19.271], [4.865, 1.862, 19.024], [2.167, 5.327, 19.299], [8.614, 5.324, 17.518], [2.422, 1.823, 21.46], [10.258, 7.073, 22.564], [10.135, 8.807, 19.209], [6.302, 5.322, 22.937], [2.108, 10.553, 17.342], [5.006, 7.071, 22.567], [6.257, 3.572, 20.982], [8.661, 1.796, 17.601], [10.146, 1.822, 19.064], [7.316, 10.484, 17.357], [3.86, 8.822, 22.989], [2.105, 7.057, 17.302], [1.053, 1.823, 22.932], [7.388, 1.782, 19.291], [8.243, 5.328, 15.533], [2.081, 3.568, 17.296], [0.736, 3.572, 18.836], [3.533, 10.573, 21.177], [8.782, 10.574, 21.18], [6.301, 8.822, 22.942], [7.328, 3.522, 17.354], [9.858, 7.201, 17.257], [8.409, 7.155, 14.602], [10.394, 0.56, 12.644], [8.466, 10.499, 14.499], [5.072, 8.821, 13.381], [0.712, 2.474, 15.316], [6.942, 3.476, 14.97], [3.722, 9.487, 14.9], [4.574, 7.039, 17.271], [4.845, 5.32, 19.14], [0.534, 6.514, 15.527], [6.009, 10.009, 15.581]]}, "run_times": ["melt and quench of 2 cells with the learned potential PET-MAD, 64 runs (157 atoms): 2,708 to 5,599 s each on 4 vCPUs (AMD EPYC, Intel Xeon).", "r²SCAN relaxation, 125 runs (157 atoms): 108 to 845 s each on 16 vCPUs (AMD EPYC, Intel Xeon).", "HSE06 single point, 4 runs (157 atoms): 424 to 968 s each on 16 vCPUs (AMD EPYC, Intel Xeon)."]}